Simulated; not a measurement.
{"formula": "Ta2PdSe2S4", "space_group": "C2/m", "property": "lattice thermal conductivity", "of": {"temperature_K": 300}, "method": {"name": "the phonons' Boltzmann equation with three-phonon, four-phonon and isotope scattering but none by electrons, and wave-like tunnelling between branches, on forces from r²SCAN+rVV10", "program": "The DFT code, phono3py 4.13 and FourPhonon 1.3, with our own scripts for the force constants", "known_error": "In our test on six metals, against the lattice's part in published calculations that have the electrons' scattering, three came within 15% and three were about 2 to 4 times too high, and four carbides and nitrides that we checked for their high values were 4 to 9 times too high."}, "notes": ["Se and S are ordered here on sites with like surroundings, over which a real sample may mix them at random. The conductivity is the ordered model's. Scattering by disorder is left out, so the disordered alloy's may be several times lower, above all where it mixes unlike masses.", "The conductivity is a mean over directions, for the perfect lattice as it is at 0 K, whether or not that survives to this temperature.", "The force constants were fitted to the forces in 158 randomly displaced supercells, without the long-range forces of Born charges, which need a gap.", "Across weak bonds the value is the least sure: in three layered crystals, other random supercells moved it by 11 to 24%, and the ratio of the best direction to the worst by up to 37%.", "The strongest bonds set the cubic forces' share, which says little of a loosely held atom.", "The carriers' medians are weighted by the heat that each mode carries, and that of the free path needn't be the product of the other two. These medians follow whichever modes still carry the heat, so more scattering can raise them.", "The carriers' speed along a direction is only its part that way, and the figures that name no direction are of the mean.", "Branches are counted from the lowest at each wavevector.", "The phonons' mesh has 950 wavevectors, and a listed mode's share of the heat is that of all its equivalent wavevectors together. The modes nearest Γ also stand for the longer waves that the mesh misses, so their shares, and those of the lowest frequencies, depend on the mesh.", "Tunnelling between branches is in the conductivity, and is left out of the shares of the heat and of the medians.", "The grains' walls are taken to scatter every phonon. The values by axis within one grain include tunnelling.", "An element's sites are numbered in the order in which the structure lists them.", "The heat capacity and the diffusivity too are the vibrations' alone.", "The supercells' electrons are smeared by 0.2 eV, which weakens any anomaly that comes from the Fermi surface.", "Wavevectors q are in the reciprocal axes of the conventional cell.", "The values leave out spin–orbit coupling."], "values": {"conductivity_W_per_m_K": 16, "conductivity_by_axis_W_per_m_K": {"a": 2.5, "b": 31, "c": 11}, "principal_conductivities_W_per_m_K": [1.9, 16, 31], "isotopically_pure_conductivity_W_per_m_K": 17, "conductivity_in_100_nm_grains_W_per_m_K": 8.0, "conductivity_by_axis_within_one_100_nm_grain_W_per_m_K": {"a": 0.97, "b": 17, "c": 4.5}, "frequency_below_which_heat_is_carried_in_100_nm_grains_cm-1": {"50%": 62, "90%": 154}, "percent_of_heat_by_the_lowest_three_branches_in_100_nm_grains": 53, "lattice_thermal_diffusivity_mm2_per_s": 8.9, "isochoric_heat_capacity_MJ_per_m3_K": 1.84, "heat_carriers": {"median_free_path_nm": 120, "median_speed_km_per_s": 2.8, "median_lifetime_ps": 38, "percent_of_heat_capacity_that_carries_half_the_heat": 1.5}, "heat_carriers_along_the_best_direction": {"median_speed_km_per_s": 2.8, "median_lifetime_ps": 31, "percent_of_heat_capacity_that_carries_half_the_heat": 1.4}, "heat_carriers_along_the_worst_direction": {"median_speed_km_per_s": 1.1, "median_lifetime_ps": 81, "percent_of_heat_capacity_that_carries_half_the_heat": 0.16}, "frequency_below_which_heat_is_carried_cm-1": {"50%": 47, "90%": 124}, "percent_of_heat_by_frequency_cm-1": {"0 to 20": 9, "20 to 40": 36, "40 to 60": 20, "60 to 80": 13, "80 to 100": 5, "100 to 120": 5, "120 to 140": 4, "140 to 160": 3, "over 160": 5}, "percent_of_heat_by_branch": {"1": 16, "2": 25, "3": 28, "4": 7, "5": 6, "6": 4, "7 to 27": 14}, "modes_that_carry_the_most_heat": [{"branch": 3, "at": "q = (1/5, 0, 0)", "equivalent_wavevectors": 2, "frequency_cm-1": 20, "speed_km_per_s": 4.4, "lifetime_ps": 250, "percent_of_heat": 2.7}, {"branch": 3, "at": "q = (1/5, 1/19, 0)", "equivalent_wavevectors": 4, "frequency_cm-1": 30, "speed_km_per_s": 4.8, "lifetime_ps": 110, "percent_of_heat": 2.4}, {"branch": 3, "at": "q = (1/5, 0, −1/5)", "equivalent_wavevectors": 2, "frequency_cm-1": 21, "speed_km_per_s": 4.2, "lifetime_ps": 180, "percent_of_heat": 2.1}, {"branch": 2, "at": "q = (1/5, 1/19, 0)", "equivalent_wavevectors": 4, "frequency_cm-1": 20, "speed_km_per_s": 3.7, "lifetime_ps": 140, "percent_of_heat": 1.8}, {"branch": 3, "at": "q = (1/5, 1/19, −1/5)", "equivalent_wavevectors": 4, "frequency_cm-1": 31, "speed_km_per_s": 4.5, "lifetime_ps": 84, "percent_of_heat": 1.8}, {"branch": 2, "at": "q = (1/5, 1/19, −1/5)", "equivalent_wavevectors": 4, "frequency_cm-1": 21, "speed_km_per_s": 3.4, "lifetime_ps": 140, "percent_of_heat": 1.6}, {"branch": 3, "at": "q = (0, 1/19, 0)", "equivalent_wavevectors": 2, "frequency_cm-1": 28, "speed_km_per_s": 5.1, "lifetime_ps": 110, "percent_of_heat": 1.4}, {"branch": 3, "at": "q = (0, 1/19, 1/5)", "equivalent_wavevectors": 4, "frequency_cm-1": 37, "speed_km_per_s": 4.0, "lifetime_ps": 79, "percent_of_heat": 1.3}], "heat_capacity_weighted_anharmonic_linewidth_percent_of_frequency": 0.92, "cubic_forces_at_classical_thermal_displacements_percent_of_harmonic": 16, "four_phonon_percent_of_heat_carrying_phonons_scattering": 6, "tunnelling_percent_of_conductivity": 1}, "structure": {"cell": {"a": 12.204, "b": 3.308, "c": 10.013, "beta": 114.87}, "sites": [["Pd", "2a", 0, 0, 0], ["Ta", "4i", 0.3171, 0, 0.705], ["Se", "4i", 0.0041, 0, 0.2476], ["S", "4i", 0.2097, 0, 0.1269], ["S", "4i", 0.3336, 0, 0.4544]], "relaxed_in": "r²SCAN+rVV10", "starting_structure": "a calculated one, made by putting other elements into a structure from the Materials Project or the Crystallography Open Database and relaxing it with the learned potential PET-OMat"}, "ground_state": {"method": "r²SCAN+rVV10", "program": "dft", "energy_above_hull_meV_per_atom": 0, "magnetic_order": "none"}, "notes_on_the_results": {"notes": ["The direction of the lowest principal value lies 11° from a.", "In r²SCAN+rVV10 the crystal has no gap, or one of under 0.1 eV. Heat that electrons carry, which is most of a good metal's, is left out, and so is their scattering of phonons. In our test, InAs, InSb and black phosphorus, whose calculated gaps are under 0.1 eV, came within 13% of their measured conductivities. Cu, TiC and θ-TaN came within 15% of the lattice's part in published calculations that have that scattering, but W was 4 times as high. Al was about 2 to 3.5 times as high as published even without it. TiN, HfN, TaC and NbC, which were checked for their high values, were 4 to 9 times as high as published lattice parts.", "The conductivity would be 8% higher without four-phonon scattering, and 8% lower in the relaxation-time approximation.", "Our own correction for the longest sound waves, which phono3py's mesh samples poorly, gives 9% of the conductivity.", "By the fitted force constants, the lowest optical mode at Γ is 65 cm⁻¹, moving the atoms mostly along b, with 69% of its kinetic energy on Ta, 16% on S (14% on S1) and 15% on Se; and the lowest mode of the waves that double the cell, at q = (0, 0, 1/2), is 22 cm⁻¹, moving the atoms mostly along b, with 57% of its kinetic energy on Ta, 25% on Se and 18% on S (10% on S2). Under 40 cm⁻¹ the fit can be off by tens of cm⁻¹, and can hide a weak instability. A mode can be low because its atoms are heavy, so these shares needn't show which atom is held most loosely.", "A separate calculation of its harmonic spectrum, by frozen waves, found no imaginary mode at its own wavevectors."]}, "run_times": {"this_property": ["Drawing of randomly displaced supercells: 2 s on 4 vCPUs (Intel Xeon).", "r²SCAN+rVV10 single point, 162 runs: from 12 s (27 atoms, 36 k-points) to 72 s (45 atoms, 60 k-points) on 16 vCPUs, summing to 65 min.", "phono3py and FourPhonon, phonon Boltzmann transport with three-phonon scattering and randomly sampled four-phonon processes, after a fit of force constants to given forces (9 atoms, 950 three-phonon q-points): 5.2 min on 16 vCPUs (AMD EPYC).", "Together these used 19 vCPU-hours."]}}